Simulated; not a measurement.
{"formula": "MnCo2GaC", "space_group": "P4/mmm", "property": "magnetic ground state among collinear orders", "method": {"name": "r²SCAN", "program": "dft", "known_error": "On metals of V to Ni other than oxides and halides in our tests, it told rightly whether a magnet has a net moment or is an antiferromagnet in 82 of 96, made strong magnets' net moments 14% too large on average, and gave moments to 13 of 22 that have no magnetic order. Its competing phases and elements may have used any of our builds. Put on one zero, their energies agreed within 0.13 meV per atom in nine of ten, but about one magnetic run in fifty ended in another state."}, "notes": ["The moments are spins alone, and a site's is that within a sphere whose radius is about 0.4 of its atom's shortest bond.", "r²SCAN puts the magnetic metals Cr, Fe and Co too low in energy beside many of their compounds, so one that has been made can seem unstable, most of all where that element is among its competing phases.", "Plain r²SCAN's moments in the antiferromagnetic metals that we tested were about right where the measured ones are large, but 1 to 2 μB too high where those are about 2 μB or less. Plain r²SCAN also gives moments, small or large, to many metals that have no magnetic order."], "caution": "Some of these results are doubtful; see the notes after them.", "values": {"magnetic_order": "antiferromagnetic", "kind_of_order_is_decided_in_this_method": true, "net_moment_μB_per_formula_unit": 0.0, "site_moments_μB": {"Mn": [2.46, -2.46], "Co": [1.31, -1.31]}, "list_of_orders": [{"order": "the ground state's order (spins opposed in half of the Co–Co pairs at 2.67 Å, half of the Co–Mn pairs at 2.70 Å, all of the Mn–Mn pairs at 3.77 Å and all at 3.86 Å)", "energy_meV_per_magnetic_atom": -0.9}, {"order": "parallel spins", "energy_meV_per_magnetic_atom": 0}, {"order": "spins opposed in half of the Co–Co pairs at 2.67 Å, 1/4 of the Co–Mn pairs at 2.70 Å, half of the Mn–Mn pairs at 3.77 Å and none at 3.86 Å (0.9 to 1.2 μB on Co)", "energy_meV_per_magnetic_atom": 5.9}, {"order": "spins opposed in all of the Co–Co pairs at 2.67 Å, half of the Co–Mn pairs at 2.70 Å, none of the Mn–Mn pairs at 3.77 Å and all at 3.86 Å (0.6 μB on Co)", "energy_meV_per_magnetic_atom": 66}, {"order": "Co opposed to Mn (spins opposed in none of the Co–Co pairs at 2.67 Å, all of the Co–Mn pairs at 2.70 Å, none of the Mn–Mn pairs at 3.77 Å and none at 3.86 Å)", "energy_meV_per_magnetic_atom": 70}]}, "structure": {"cell": {"a": 3.795, "c": 3.848}, "sites": [["Mn", "1a", 0, 0, 0], ["Co", "2e", 0, 0.5, 0.5], ["Ga", "1c", 0.5, 0.5, 0], ["C", "1b", 0, 0, 0.5]], "relaxed_in": "r²SCAN", "starting_structure": "a calculated one from the Alexandria database"}, "ground_state": {"method": "r²SCAN", "program": "dft", "energy_above_hull_meV_per_atom": 160}, "notes_on_the_results": {"notes": ["By their coarse meshes of k-points, the list's energies can be several meV off.", "Spins are opposed in half of the Co–Co pairs at 2.68 Å and in half of the Co–Mn pairs at 2.70 Å. The spins form alternating (111) layers, 2.2 Å apart.", "This is the lowest state found from 16 collinear starts. The list's distances and energies, per Mn or Co atom, are from rougher runs with fewer k-points, on the structure relaxed from parallel spins. With the two compared states relaxed and with the full k-points, this state lies 9.1 meV per Mn or Co atom below parallel spins. The list leaves out further states, from +8.3 up.", "In its magnetic order, a distortion strains the crystal by up to 2.3%, which is averaged out in the structure that is given."]}}